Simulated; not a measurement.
{"material": "amorphous Zr₅₀Ti₃₀Bi₂₀ oxide", "nominal_atomic_percent": {"Bi": 6.9, "O": 65.52, "Ti": 10.34, "Zr": 17.24}, "how_its_cells_were_made": "The learned potential PET-MAD-S 1.6 cooled 6 melts of about 98 atoms (starting temperature 3500 to 4300 K) at 78 to 95 K/ps, with its pressure corrected to DFT's, to 45% of their starting temperature, and then to 300 K in a few ps. VASP, in r²SCAN+rVV10 without spin, then relaxed each glass's atoms and volume at 0 K. Springs kept the hot anions from pairing. So fast a quench leaves more disorder than a real glass has, and the composition may really crystallise or unmix.", "cell": "Number 4 of 6. One cell's values scatter about the glass's.", "atoms_in_the_cell": {"Bi": 8, "O": 66, "Ti": 10, "Zr": 17}, "structure": {"method": "A learned potential's quench, last relaxed in r²SCAN+rVV10 by our DFT code.", "cubic_cell_side_angstrom": 11.045, "positions_angstrom": {"Bi": [[0.04, 8.91, 7.94], [1.75, 7.23, 10.78], [8.35, 7.38, 9.25], [9.25, 0.37, 4.25], [3.25, 3.61, 0.79], [9.87, 7.8, 4.76], [4.48, 4.25, 4.57], [4.93, 0.16, 3.78]], "O": [[3.68, 9.58, 5.14], [4.9, 5.68, 6.34], [8.82, 8.73, 7.45], [3.98, 8.08, 0.18], [6.69, 4.16, 5.12], [0.5, 6.08, 6.43], [3.24, 3.58, 6.57], [8.43, 8.79, 2.2], [1.58, 10.12, 6.43], [7.99, 1.35, 1.51], [6.33, 7.07, 1.55], [3.16, 2.9, 9.76], [1.47, 1.59, 8.34], [4.29, 0.72, 6.47], [8.11, 6.64, 3.95], [10.47, 2.9, 9.78], [9.92, 10.61, 0.99], [4.54, 8.4, 2.93], [2.57, 6.48, 1.78], [10.28, 3.08, 6.98], [1.36, 4.37, 10.89], [8.79, 5.29, 6.13], [6.92, 4.36, 8.08], [6.15, 6.38, 9.85], [7.27, 4.19, 2.29], [1.98, 9.29, 9.03], [3.3, 5.84, 8.75], [10.95, 9.92, 4.07], [8.19, 9.23, 4.84], [2.32, 10.8, 3.16], [10.46, 4.99, 3.69], [6.6, 0.94, 5.02], [0.82, 1.13, 11.02], [8.69, 6.36, 0.37], [6.46, 10.24, 7.22], [4.73, 8.84, 8.65], [9.39, 2.75, 4.08], [8.13, 4.06, 10.56], [8.54, 1.25, 9.88], [10.86, 10.8, 8.9], [5.5, 2.03, 8.33], [9.87, 5.46, 8.86], [3.49, 0.14, 8.86], [10.07, 3.44, 1.34], [10.64, 7.49, 2.88], [4.65, 5.22, 0.85], [5.93, 10.71, 0.03], [2.66, 5.65, 4.78], [5.94, 3.03, 0.06], [1.87, 7.94, 4.19], [0.05, 1.38, 2.54], [10.58, 7.92, 9.85], [5.19, 2.11, 2.65], [7.84, 1.76, 7.51], [5.9, 8.23, 5.19], [8.27, 8.98, 10.68], [6.49, 10.19, 2.74], [6.82, 7.11, 7.28], [1.56, 3.98, 2.76], [2.68, 10.72, 0.22], [0.1, 6.27, 0.89], [4.94, 6.09, 3.57], [3.28, 7.63, 6.81], [0.89, 8.85, 0.94], [9.85, 0.32, 6.24], [1.15, 4.38, 8.11]], "Ti": [[1.64, 0.08, 9.57], [6.93, 5.28, 6.61], [6.27, 0.94, 6.79], [1.72, 9.74, 4.56], [7.25, 8.82, 6.44], [6.62, 2.56, 1.68], [10.37, 4.86, 7.21], [10.94, 3.18, 2.95], [4.41, 7.04, 1.69], [1.25, 3.21, 9.44]], "Zr": [[1.16, 6.08, 3.15], [7.15, 2.71, 9.33], [3.55, 2.07, 7.85], [4.33, 9.89, 10.39], [1.06, 10.76, 1.59], [9.86, 1.59, 0.36], [8.44, 4.57, 4.05], [9.84, 1.37, 7.88], [9.93, 8.11, 0.97], [10.08, 4.87, 10.84], [3.44, 9.77, 7.17], [2.44, 5.48, 6.92], [4.9, 6.86, 8.33], [6.73, 5.38, 0.44], [6.77, 8.13, 3.29], [7.68, 10.32, 0.98], [3.94, 7.48, 4.79]]}}, "density": {"method": "The volume that VASP's r²SCAN+rVV10 gave after the learned potential's quench.", "known_error": "It was 4% from the measured density (root mean square) in 45 oxide glasses and dense films.", "g_per_cm3": 5.86}, "thermal_conductivity": {"method": "Calculated by the harmonic theory of Allen and Feldman, in r²SCAN+rVV10 without spin, by our plane-wave PAW DFT code. That relaxed the cell's atoms again at its volume, to 0.003 eV/Å, and found its force constants by perturbation theory, at 500 eV and Γ. They were interpolated to 4×4×4 wavevectors, with the long-ranged forces of the Born charges. A mode's diffusivity sums its couplings to the others by the heat flux, and we gave that sum's delta function a Gaussian's standard deviation of 1.1 meV, which is four spacings of the lower half of the modes. The modes have Bose–Einstein statistics, and the structure is frozen at every temperature. Anharmonicity, the long free paths of sound waves, any electrons' heat and a film's interfaces are left out.", "known_error": "It usually reads low, and it failed its check on films. For about 55 bulk oxide glasses at room temperature, it gave a median 0.8 of the measured value, and 0.65 to 1.1 for eight in ten. About a quarter of those were measured as diffusivities, which we multiplied by our own heat capacities. For 19 oxide and nitride films the median was 0.8 too, but that range was 0.5 to 1.6, and it predicted the changes between one laboratory's films no better than assuming none. In–Zn and In–Ga–Zn oxides read 0.45 to 0.75, and no oxide of Hf or Zr could be checked. Other temperatures are nearly unchecked, and the cold values can be much lower still, as Si₃N₄'s was at 100 K.", "at_300_k_w_per_m_k": 0.876, "along_x_y_and_z_at_300_k_w_per_m_k": [0.934, 0.854, 0.84], "by_temperature_w_per_m_k": {"100 K": 0.415, "150 K": 0.592, "200 K": 0.72, "250 K": 0.811, "300 K": 0.876, "400 K": 0.956, "500 K": 1.0, "600 K": 1.03}}, "dielectric_response": {"method": "Perturbation theory in r²SCAN+rVV10 by our DFT code, on a shifted 2×2×2 mesh, with the ions' part from the harmonic modes at Γ. One soft mode can dominate that part in a cell.", "known_error": "These weren't themselves checked against measurements. In 356 oxide cells both constants were a median 2% above those of a method in VASP, whose static constant erred by about 25% against measured oxides. That one was 1.6 to 1.8 times too high for five of nine films with much La or Zr, and only 0.4 to 0.6 of the four highest measured constants, those of Nb₂O₅, SrTa₂O₆, LaLuO₃ and a bismuth borate.", "electronic_dielectric_constant": 5.0, "static_dielectric_constant": 27.4, "mean_born_charges_e": {"Bi": 4.43, "O": -2.61, "Ti": 4.7, "Zr": 5.29}}, "run_times": ["r²SCAN+rVV10 relaxation, perturbation theory with a field and Allen–Feldman sums in our DFT code (101 atoms): 645 s on 16 vCPUs (AMD EPYC)."]}